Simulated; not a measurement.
{"material": "GeS on ZrSe₃", "family": "stacked monolayers of unlike semiconductors", "design": {"first": "ZrSe3", "second": "GeS"}, "what": "The band offsets of one monolayer on another. The barrier for an electron is the second sheet's conduction edge less the first's, and for a hole the first's valence edge less the second's. Where a sheet's two faces are of different elements, the one named last faces the other sheet. A polar sheet's free structure may be given either way up. No sheet's stability was tested. Structures are Cartesian, in Å.", "method": "Each free sheet is relaxed in r²SCAN+rVV10 within its structure type, after a rough relaxation in PBEsol. Its band edges against the vacuum are HSE06's, with r²SCAN's shift by spin–orbit coupling. A slightly strained common cell, relaxed in r²SCAN+rVV10, adds the dipole that joining makes. It stands for a twisted or incommensurate stack, on which the spacing and binding depend. The sheets' mixing of states and screening of each other are left out, as are excitons, and an alloy is one ordered cell. All is in VASP, without spin polarisation.", "check_against_measurements": {"summary": "No barrier for electrons was scored against a measurement in this family. Five between dichalcogenides of Mo, W or Pt were missed by 0.07 eV on average (Baranowski 2017, Li 2021, Catanzaro 2023, Zhao 2024, Zhang 2025). The one that was found for another sheet, from MoS₂ into BN, is converted from two measurements for holes that disagree (Xing 2020, Huberich 2026), and the calculation is 1.3 eV under their mean. The barrier for holes failed its check, mostly through doubtful measurements that it missed by up to 2.8 eV, as from WSe₂ into SnS₂ (Zribi 2019). It was 0.4 to 0.5 eV too small into BN from three dichalcogenides (Ulstrup 2019, Sushko 2020, Magorrian 2022), and 0.4 too large from MoSe₂ into PbI₂ (Xiao 2020). From WS₂ into GaS it is 0.97 eV, against 0.58 for stoichiometric GaS and 0.92 for a sulphur-poor film (Lu 2021). The least change below is a guess from those misses. No binding energy was checked.", "properties": {"barrier for electrons": {"bar": "unchecked", "least_change_taken_as_resolved": "0.6 eV"}}, "failed": {"barrier for holes": "an error in a change of 1.12 eV, against a bar of 0.35 and 1.07 for predicting no change, mostly through three doubtful measurements among nine"}}, "caution": "Some of these results are doubtful; see the notes after them.", "first": {"name": "ZrSe3", "formula": "ZrSe3", "structure_type": "chains of trigonal prisms, like ZrSe₃", "edges_against_the_facing_vacuum_eV": {"r2SCAN": {"valence": -5.631, "conduction": -4.781}, "HSE06": {"valence": -5.872, "conduction": -4.564}, "HSE06_with_spin_orbit_shift": {"valence": -5.779, "conduction": -4.558}}, "edges_in_this_cell's_zone": ["Γ", "0.58 Å⁻¹ from Γ"], "gap_eV": 1.222, "least_direct_gap_eV": 1.316, "vacuum_rise_from_far_to_facing_side_eV": 0.0, "before_relaxing": {"symbols": ["Zr", "Se", "Se", "Se", "Zr", "Se", "Se", "Se"], "cell": [[3.77, 0.0, 0.0], [0.0, 5.41, 0.0], [0.0, 0.0, 20.20238]], "positions": [[2.8275, 0.740069, 8.630233], [0.9425, 1.890623, 7.0], [2.8275, 3.430398, 9.604625], [0.9425, 4.950692, 7.056215], [0.9425, 3.436459, 11.572147], [0.9425, 0.74613, 10.597755], [2.8275, 2.285904, 13.20238], [2.8275, 4.635835, 13.146165]]}, "relaxed": {"symbols": ["Zr", "Se", "Se", "Se", "Zr", "Se", "Se", "Se"], "cell": [[3.763781, 0.0, 0.0], [0.0, 5.453173, 0.0], [0.0, 0.0, 20.240007]], "positions": [[2.822836, 0.739144, 8.64573], [0.940945, 1.901928, 7.0], [2.822836, 3.465939, 9.609542], [0.940945, 5.005818, 7.026639], [0.940945, 3.470714, 11.594277], [0.940945, 0.743919, 10.630465], [2.822836, 2.307929, 13.240007], [2.822836, 4.657212, 13.213368]]}}, "second": {"name": "GeS", "formula": "GeS", "structure_type": "puckered, like black phosphorus", "edges_against_the_facing_vacuum_eV": {"r2SCAN": {"valence": -5.31, "conduction": -3.317}, "HSE06": {"valence": -5.547, "conduction": -3.118}, "HSE06_with_spin_orbit_shift": {"valence": -5.545, "conduction": -3.165}}, "edges_in_this_cell's_zone": ["Γ", "0.68 Å⁻¹ from Γ"], "gap_eV": 2.38, "least_direct_gap_eV": 2.438, "vacuum_rise_from_far_to_facing_side_eV": 0.0, "before_relaxing": {"symbols": ["Ge", "S", "Ge", "S"], "cell": [[3.7125, 0.0, 0.0], [0.0, 4.095, 0.0], [0.0, 0.0, 16.385]], "positions": [[0.0, 0.1638, 9.385], [1.85625, 1.8837, 9.385], [1.85625, 2.2113, 7.0], [0.0, -0.1638, 7.0]]}, "relaxed": {"symbols": ["Ge", "S", "Ge", "S"], "cell": [[3.533215, 0.0, 0.0], [0.0, 4.599905, 0.0], [0.0, 0.0, 16.607049]], "positions": [[3.533215, 0.345989, 9.607049], [1.766607, 1.953964, 9.303468], [1.766607, 2.645942, 7.0], [-0.0, 4.253916, 7.303581]]}}, "alignment": "type II, with electrons in ZrSe₃ and holes in GeS, 0.91 eV apart", "barriers_from_first_into_second_eV": {"electron": 1.468, "hole": -0.31}, "stack": {"principal_strains": [[0.0027, -0.0078], [0.0079, -0.0027]], "spacing_A": 3.381, "rigid_binding_meV_per_A2": 16.69, "rise_of_second_sheet_by_the_dipole_eV": 0.076, "before_relaxing": {"symbols": ["Zr", "Se", "Se", "Se", "Zr", "Se", "Se", "Se", "Zr", "Se", "Se", "Se", "Zr", "Se", "Se", "Se", "Zr", "Se", "Se", "Se", "Zr", "Se", "Se", "Se", "Zr", "Se", "Se", "Se", "Zr", "Se", "Se", "Se", "Zr", "Se", "Se", "Se", "Zr", "Se", "Se", "Se", "Zr", "Se", "Se", "Se", "Zr", "Se", "Se", "Se", "Zr", "Se", "Se", "Se", "Zr", "Se", "Se", "Se", "Zr", "Se", "Se", "Se", "Zr", "Se", "Se", "Se", "Ge", "S", "Ge", "S", "Ge", "S", "Ge", "S", "Ge", "S", "Ge", "S", "Ge", "S", "Ge", "S", "Ge", "S", "Ge", "S", "Ge", "S", "Ge", "S", "Ge", "S", "Ge", "S", "Ge", "S", "Ge", "S", "Ge", "S", "Ge", "S", "Ge", "S", "Ge", "S"], "cell": [[11.56904, 0.0, 0.0], [4.936227, 14.121277, 0.0], [0.0, 0.0, 26.546056]], "positions": [[9.878597, 9.469121, 8.64573], [11.597494, 10.857895, 7.0], [12.462541, 8.586474, 9.609542], [14.538777, 9.853185, 7.026639], [13.084094, 10.350089, 11.594277], [10.500151, 11.232736, 10.630465], [11.365197, 8.961315, 13.240007], [13.591405, 8.200866, 13.213368], [3.477049, 7.703962, 8.64573], [5.195945, 9.092736, 7.0], [6.060992, 6.821314, 9.609542], [8.137229, 8.088025, 7.026639], [6.682546, 8.584929, 11.594277], [4.098602, 9.467576, 10.630465], [4.963648, 7.196155, 13.240007], [7.189857, 6.435706, 13.213368], [8.644541, 5.938802, 8.64573], [10.363437, 7.327576, 7.0], [11.228484, 5.056155, 9.609542], [13.30472, 6.322865, 7.026639], [11.850037, 6.819769, 11.594277], [9.266094, 7.702417, 10.630465], [10.13114, 5.430996, 13.240007], [12.357348, 4.670547, 13.213368], [2.242992, 4.173642, 8.64573], [3.961889, 5.562416, 7.0], [4.826936, 3.290995, 9.609542], [6.903172, 4.557706, 7.026639], [5.448489, 5.05461, 11.594277], [2.864546, 5.937257, 10.630465], [3.729592, 3.665836, 13.240007], [5.9558, 2.905387, 13.213368], [7.410484, 2.408483, 8.64573], [9.12938, 3.797257, 7.0], [9.994427, 1.525835, 9.609542], [12.070664, 2.792546, 7.026639], [10.615981, 3.28945, 11.594277], [8.032037, 4.172097, 10.630465], [8.897083, 1.900676, 13.240007], [11.123292, 1.140227, 13.213368], [1.008936, 0.643323, 8.64573], [2.727832, 2.032097, 7.0], [8.529106, 13.881953, 9.609542], [5.669115, 1.027386, 7.026639], [4.214432, 1.52429, 11.594277], [1.630489, 2.406938, 10.630465], [2.495535, 0.135517, 13.240007], [9.65797, 13.496345, 13.213368], [11.112654, 12.999441, 8.64573], [7.895324, 0.266937, 7.0], [13.696597, 12.116793, 9.609542], [15.772833, 13.383504, 7.026639], [14.318151, 13.880408, 11.594277], [6.797981, 0.641778, 10.630465], [12.599253, 12.491634, 13.240007], [14.825462, 11.731186, 13.213368], [4.711106, 11.234281, 8.64573], [6.430002, 12.623055, 7.0], [7.295049, 10.351634, 9.609542], [9.371285, 11.618344, 7.026639], [7.916602, 12.115248, 11.594277], [5.332659, 12.997896, 10.630465], [6.197705, 10.726475, 13.240007], [8.423913, 9.966026, 13.213368], [12.800784, 8.430336, 16.939007], [3.576372, 8.855197, 17.242588], [4.124005, 8.430336, 19.546056], [6.468632, 8.855197, 19.242475], [7.016264, 8.430336, 16.939007], [9.360892, 8.855197, 17.242588], [9.908525, 8.430336, 19.546056], [12.253152, 8.855197, 19.242475], [10.656635, 5.60608, 16.939007], [13.001263, 6.030942, 17.242588], [13.548895, 5.60608, 19.546056], [4.324482, 6.030942, 19.242475], [4.872115, 5.60608, 16.939007], [7.216743, 6.030942, 17.242588], [7.764375, 5.60608, 19.546056], [10.109002, 6.030942, 19.242475], [8.512485, 2.781825, 16.939007], [10.857114, 3.206686, 17.242588], [11.404746, 2.781825, 19.546056], [2.180333, 3.206686, 19.242475], [2.727965, 2.781825, 16.939007], [5.072594, 3.206686, 17.242588], [5.620226, 2.781825, 19.546056], [7.964853, 3.206686, 19.242475], [11.304563, 14.078847, 16.939007], [8.712964, 0.382431, 17.242588], [14.196823, 14.078847, 19.546056], [11.605224, 0.382431, 19.242475], [5.520043, 14.078847, 16.939007], [2.928445, 0.382431, 17.242588], [8.412303, 14.078847, 19.546056], [5.820704, 0.382431, 19.242475], [9.160413, 11.254591, 16.939007], [11.505042, 11.679453, 17.242588], [12.052674, 11.254591, 19.546056], [14.397301, 11.679453, 19.242475], [14.944933, 11.254591, 16.939007], [5.720522, 11.679453, 17.242588], [6.268154, 11.254591, 19.546056], [8.612781, 11.679453, 19.242475]]}, "relaxed": {"symbols": ["Zr", "Se", "Se", "Se", "Zr", "Se", "Se", "Se", "Zr", "Se", "Se", "Se", "Zr", "Se", "Se", "Se", "Zr", "Se", "Se", "Se", "Zr", "Se", "Se", "Se", "Zr", "Se", "Se", "Se", "Zr", "Se", "Se", "Se", "Zr", "Se", "Se", "Se", "Zr", "Se", "Se", "Se", "Zr", "Se", "Se", "Se", "Zr", "Se", "Se", "Se", "Zr", "Se", "Se", "Se", "Zr", "Se", "Se", "Se", "Zr", "Se", "Se", "Se", "Zr", "Se", "Se", "Se", "Ge", "S", "Ge", "S", "Ge", "S", "Ge", "S", "Ge", "S", "Ge", "S", "Ge", "S", "Ge", "S", "Ge", "S", "Ge", "S", "Ge", "S", "Ge", "S", "Ge", "S", "Ge", "S", "Ge", "S", "Ge", "S", "Ge", "S", "Ge", "S", "Ge", "S", "Ge", "S"], "cell": [[11.56904, 0.0, 0.0], [4.936227, 14.121277, 0.0], [0.0, 0.0, 26.215713]], "positions": [[9.878707, 9.469135, 8.648824], [11.595696, 10.851648, 7.000018], [12.462959, 8.585316, 9.60465], [14.542753, 9.858831, 7.021427], [13.081613, 10.349295, 11.594281], [10.498696, 11.232805, 10.641497], [11.36145, 8.964625, 13.239353], [13.586818, 8.195989, 13.226152], [3.475902, 7.704971, 8.648975], [5.194459, 9.086772, 7.000432], [6.059792, 6.819973, 9.603735], [8.141107, 8.093746, 7.021504], [6.682617, 8.583945, 11.593853], [4.096746, 9.467165, 10.640777], [4.96344, 7.207485, 13.242371], [7.186971, 6.433546, 13.22598], [8.643862, 5.939529, 8.648248], [10.361951, 7.321567, 7.000216], [11.230073, 5.055513, 9.602406], [13.308679, 6.328566, 7.021303], [11.850771, 6.81642, 11.594648], [9.264993, 7.701216, 10.640266], [10.118381, 5.431821, 13.215709], [12.348175, 4.667627, 13.24002], [2.242205, 4.175068, 8.648912], [3.960418, 5.556575, 7.000034], [4.825552, 3.289607, 9.60696], [6.906842, 4.563322, 7.021383], [5.452399, 5.056057, 11.595889], [2.863553, 5.936349, 10.641627], [3.730944, 3.677637, 13.24298], [5.952789, 2.900553, 13.229759], [7.409081, 2.409642, 8.64903], [9.127549, 3.79123, 7.000155], [9.992361, 1.525812, 9.602386], [12.074642, 2.798187, 7.021502], [10.618141, 3.287781, 11.59129], [8.030587, 4.171956, 10.640282], [8.892869, 1.904136, 13.237837], [11.117732, 1.141961, 13.220153], [1.008132, 0.644866, 8.649242], [2.725949, 2.025906, 7.0], [8.528086, 13.881933, 9.607184], [5.6728, 1.03318, 7.021409], [4.216137, 1.523279, 11.598592], [1.630551, 2.406379, 10.641785], [2.489693, 0.140255, 13.244018], [9.647328, 13.484202, 13.229039], [11.111806, 13.000113, 8.648653], [7.893242, 0.260974, 7.000068], [13.693635, 12.115964, 9.603045], [15.776788, 13.389119, 7.021674], [14.318921, 13.880482, 11.590143], [6.796076, 0.641166, 10.641827], [12.605092, 12.498413, 13.256544], [14.830624, 11.72827, 13.196782], [4.710158, 11.235277, 8.648835], [6.428331, 12.617292, 7.000382], [7.295418, 10.350709, 9.604399], [9.375076, 11.623811, 7.021519], [7.914187, 12.112468, 11.595932], [5.33176, 12.997327, 10.640455], [6.196478, 10.727654, 13.246776], [8.419547, 9.954273, 13.223238], [12.797305, 8.427022, 16.627621], [3.589437, 8.855561, 16.895575], [4.122839, 8.425318, 19.204377], [6.473939, 8.862955, 18.908059], [7.015263, 8.422395, 16.599583], [9.367905, 8.857782, 16.894765], [9.903195, 8.427837, 19.209628], [12.256813, 8.864262, 18.933221], [10.652461, 5.606922, 16.632226], [13.015413, 6.033299, 16.895003], [1.977865, 5.601988, 19.20553], [4.330114, 6.039774, 18.914706], [4.868062, 5.595488, 16.609271], [7.225129, 6.032227, 16.907088], [7.758246, 5.600905, 19.215713], [10.112951, 6.039284, 18.937322], [8.501727, 2.783892, 16.609087], [10.862747, 3.211776, 16.885176], [11.401469, 2.776672, 19.202425], [2.183292, 3.216088, 18.916286], [2.718755, 2.772716, 16.609161], [5.07515, 3.208181, 16.906422], [5.616921, 2.774272, 19.212855], [7.967772, 3.215645, 18.922515], [11.308531, 14.076314, 16.598566], [8.726608, 0.386709, 16.893479], [14.192767, 14.077364, 19.207133], [11.611658, 0.392364, 18.916957], [5.522057, 14.068345, 16.612531], [2.942526, 0.383806, 16.913122], [8.41093, 14.073168, 19.214368], [5.828078, 0.390614, 18.910419], [9.155768, 11.251499, 16.604398], [11.510371, 11.681754, 16.896307], [12.04506, 11.251501, 19.211362], [14.399909, 11.687951, 18.938262], [14.935281, 11.248148, 16.633817], [5.727174, 11.680492, 16.904553], [6.265455, 11.24782, 19.21004], [8.615953, 11.686874, 18.914439]]}}, "notes_on_the_results": {"warnings": ["One barrier is too near zero for this method to settle the type of alignment."]}, "run_times": ["r²SCAN+rVV10 relaxation of a free sheet in VASP, on 9×6 k-points (8 atoms): 1,345 s on 16 vCPUs (Intel Xeon).", "r²SCAN and HSE06 bands of a free sheet in VASP, on 12×10 k-points (8 atoms): 1,225 s on 60 vCPUs (Intel Xeon).", "r²SCAN bands of a free sheet with spin–orbit coupling in VASP, on 12×10 k-points (8 atoms): 183 s on 60 vCPUs (Intel Xeon).", "r²SCAN+rVV10 relaxation of a free sheet in VASP, on 9×8 k-points (4 atoms): 2,018 s on 16 vCPUs (AMD EPYC).", "r²SCAN and HSE06 bands of a free sheet in VASP, on 14×10 k-points (4 atoms): 404 s on 16 vCPUs (AMD EPYC).", "r²SCAN bands of a free sheet with spin–orbit coupling in VASP, on 42×30 k-points (4 atoms): 2,866 s on 16 vCPUs (AMD EPYC).", "r²SCAN+rVV10 search for the stack's spacing in VASP, on 2×2 k-points (104 atoms): 4,156 s on 60 vCPUs (AMD EPYC).", "r²SCAN+rVV10 relaxation of the stack in VASP, on 2×2 k-points (104 atoms): 3,877 s on 60 vCPUs (AMD EPYC).", "r²SCAN+rVV10 energy and dipole of the stack in VASP, on 2×2 k-points (104 atoms): 1,584 s on 60 vCPUs (AMD EPYC).", "r²SCAN+rVV10 energy and dipole of the stack's lower sheet in VASP, on 2×2 k-points (64 atoms): 923 s on 60 vCPUs (AMD EPYC).", "r²SCAN+rVV10 energy and dipole of the stack's upper sheet in VASP, on 2×2 k-points (40 atoms): 522 s on 60 vCPUs (AMD EPYC)."]}